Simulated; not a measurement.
{"formula": "K3Co2H9", "space_group": "P6_3/mmc", "property": "relaxed structure and formation energy", "method": {"name": "r²SCAN", "program": "dft", "known_error": "On compounds other than oxides and halides in our tests, it missed measured formation enthalpies by 0.06 eV per atom and volumes by 1.6% on average. Its competing phases and elements may have used any of our builds. Put on one zero, their energies agreed within 0.13 meV per atom in nine of ten, but about one magnetic run in fifty ended in another state."}, "notes": ["A learned potential took the relaxation's first steps, and DFT finished it. No distortion of lower symmetry was looked for, except any that an order of spins or orbitals brings, so the crystal may be unstable against one.", "The hull is built from a list of measured and predicted phases of these elements, in the same method. Most of those were relaxed by a learned potential and then loosely by DFT, which in a few left the potential's cell as it was.", "In our tests the cohesive energies of 22 transition metals missed by 0.4 eV per atom on average, and a compound carries its elements' errors in proportion.", "The formation energy leaves out zero-point energy, which matters with so much hydrogen.", "A label such as K1 counts that element's sites, in the structure's order.", "The formation energy is relative to bcc K, ferromagnetic fcc Co (lower in r²SCAN than its usual form) and H₂ molecules.", "Our list of phases has no other structure of this formula, so none was compared.", "The gap in r²SCAN is typically 20 to 30% too narrow, by our tests."], "values": {"formation_energy_eV_per_atom": -0.249, "energy_above_hull_meV_per_atom": 0, "cohesive_energy_eV_per_atom": 2.61, "band_gap_eV": 1.84, "gap_is_direct": true, "least_direct_gap_eV": 1.84, "density_g_per_cm3": 2.22, "volume_Å3_per_atom": 13.05, "magnetic_order": "none", "dimensions_of_bonding": 3, "is_polar": false, "nearest_neighbours_Å": {"Co–H": 1.5, "K–H": 2.77}, "neighbours": {"K1": "12 H (6 at 2.80 and 6 at 2.88 Å) [distorted KH₁₂ anticuboctahedron]", "K2": "12 H (3 at 2.77, 6 at 2.82 and 3 at 3.00 Å) [distorted KH₁₂ cuboctahedron]", "Co": "6 H (3 at 1.50 and 3 at 1.68 Å) [CoH₆ octahedron, uneven bonds, angles 81 to 97°]", "H1": "2 Co at 1.68 Å (82° apart) and 4 K (2 at 2.80 and 2 at 3.00 Å)", "H2": "1 Co at 1.50 Å and 4 K (1 at 2.77, 2 at 2.82 and 1 at 2.88 Å)"}, "shortest_distances_of_other_pairs_Å": {"Co–Co": 2.21, "K–Co": 3.4, "K–K": 3.93}, "lowest_mixture_of_other_formulas": [{"formula": "K2CoH7", "space_group": "P4_2nm", "share_of_atoms": 0.714, "formation_energy_eV_per_atom": -0.233, "structure_is_from": "our own calculations"}, {"formula": "K3CoH6", "space_group": "Pnma", "share_of_atoms": 0.238, "formation_energy_eV_per_atom": -0.303, "structure_is_by_analogy": true}, {"formula": "Co", "share_of_atoms": 0.048}], "energy_above_that_mixture_meV_per_atom": -11}, "structure": {"cell": {"a": 5.561, "c": 13.65}, "sites": [["K", "2b", 0, 0, 0.25], ["K", "4f", "1/3", "2/3", 0.0829], ["Co", "4f", "1/3", "2/3", 0.669], ["H", "6h", 0.5354, 0.0708, 0.25], ["H", "12k", 0.2116, 0.4232, 0.6009]], "relaxed_in": "r²SCAN", "before_relaxation": {"source": "a calculated one from the Alexandria database", "space_group": "P6_3/mmc", "cell": {"a": 5.556, "c": 13.657}, "sites": [["K", "2b", 0, 0, 0.25], ["K", "4f", "1/3", "2/3", 0.0846], ["Co", "4f", "1/3", "2/3", 0.6688], ["H", "6h", 0.5344, 0.0688, 0.25], ["H", "12k", 0.2128, 0.4256, 0.5986]]}}, "notes_on_the_results": {"notes": ["Through its 6 H, Co shares a face with 1 Co. That count leaves out K.", "The relaxed crystal is itself among the listed phases, one from Alexandria.", "No moments survive from a start with parallel spins.", "The band gap is direct, at M. The valence bands are as high at Γ, to within 0.01 eV."]}, "run_times": {"relaxation_and_ground_state": ["The learned potential PET-OMat, first guess at the structure, which DFT may not use (28 atoms): 9 s on 4 vCPUs (Intel Xeon).", "r²SCAN single point, 2 runs (28 atoms): 21 s (147 k-points) and 22 s (32 k-points, spin-polarised) on 4 vCPUs (Intel Xeon).", "r²SCAN relaxation (28 atoms, 32 k-points, 6 steps): 9 s on 16 vCPUs (Intel Xeon).", "r²SCAN single point with band energies (28 atoms, 32 k-points, bands at 39 k-points): 11 s on 16 vCPUs (Intel Xeon).", "r²SCAN single point with band energies (28 atoms, 32 k-points, bands at 9 k-points): 15 s on 4 vCPUs (Intel Xeon).", "Together these used 9.8 vCPU-minutes."]}}